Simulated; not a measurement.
{"formula": "C9H6Cu3O9", "space_group": "P2_1/m", "property": "orbital make-up of the electronic states", "method": {"name": "r²SCAN+rVV10, with Löwdin's projections of the states", "program": "our DFT code", "known_error": "In our tests on 61 crystals, our DFT code and VASP agreed within 0.05 eV on a centre and 1 point on a share nine times in ten, but another choice of orbitals often changes a share by 10 to 60% of itself, and typically moves a centre by 0.1 eV, or by 0.3 for an early metal's d and 0.7 for a metal's p."}, "notes": ["Our DFT code projects the states on free atoms' orbitals, made orthogonal by Löwdin's method, and our own script averages over energy, so counts and shares are approximate.", "A shell's centre is the mean energy of the middle 80% of its filled states, over all its element's atoms, and its marks are the means around their 10% and 90% points. Its count includes its share of the bonds, so a formally empty shell has one too.", "Energies are from the valence-band top, and states are counted down to −12 eV. A shell may have gaps between its marks, so its centre is a mean and needn't be a level. Weight in a distant band can pull a mark far out, and the centre too.", "The shares of the highest filled and the lowest empty state are means over any states that are degenerate with them. Those within 0.3 eV can differ, since a flatter band nearby can outweigh that state.", "The rest of the states lies in shells that aren't named, such as most elements' outer s, or in no orbital, as between the atoms. Most metals' empty p shells aren't projected on, so their neighbours' counts and shares take in part of that weight.", "The remaining notes are on the crystal's structure and ground state.", "r²SCAN binds monovalent Cu in oxides too weakly against divalent Cu and the metal, by about 0.1 eV for each Cu atom in our test against measurement. So it makes Cu₂O unstable against CuO and Cu, though the real one is stable.", "Without a U, the gap in r²SCAN+rVV10 of a compound with moments on an open d shell can be several times too narrow.", "r²SCAN+rVV10 can choose the wrong magnetic order, or give one to a crystal that really has none."], "caution": "Some of these results are doubtful; see the notes after them.", "structure": {"cell": {"a": 3.539, "b": 14.009, "c": 10.792, "beta": 96.25}, "sites": [["Cu", "2a", 0, 0, 0], ["Cu", "4f", 0.4307, 0.1304, 0.2255], ["H", "2e", 0.3064, 0.25, 0.0618], ["H", "2e", 0.6587, 0.25, 0.8643], ["H", "4f", 0.1309, 0.6536, 0.9242], ["H", "4f", 0.1501, 0.0968, 0.5452], ["C", "2e", 0.118, 0.25, 0.5342], ["C", "2e", 0.5068, 0.25, 0.7717], ["C", "2e", 0.882, 0.25, 0.4107], ["C", "4f", 0.223, 0.1637, 0.5922], ["C", "4f", 0.4183, 0.1637, 0.7115], ["C", "4f", 0.4599, 0.572, 0.226], ["O", "2e", 0.4833, 0.25, 0.1365], ["O", "4f", -0.0161, 0.0981, 0.118], ["O", "4f", 0.2087, 0.6692, 0.6354], ["O", "4f", 0.3648, 0.5764, 0.1086], ["O", "4f", 0.4622, 0.0012, 0.293]], "relaxed_in": "r²SCAN+rVV10", "starting_structure": "a measured one from the Crystallography Open Database"}, "values": {"filled_shells": {"Cu 3d": {"electrons_per_atom": 9.2, "centre_eV": -2.06, "lower_mark_eV": -4.6, "upper_mark_eV": -0.7}, "H 1s": {"electrons_per_atom": 0.5, "centre_eV": -6.25, "lower_mark_eV": -9.7, "upper_mark_eV": -3.6}, "C 2p": {"electrons_per_atom": 2.5, "centre_eV": -5.52, "lower_mark_eV": -10.3, "upper_mark_eV": -1.6}, "O 2p": {"electrons_per_atom": 4.9, "centre_eV": -4.25, "lower_mark_eV": -7.9, "upper_mark_eV": -1.2}}, "shares_within_0.3_eV_of_the_valence_band_top_percent": {"O 2p": 48, "Cu 3d": 44, "C 2p": 3, "the rest": 4}, "shares_within_0.3_eV_of_the_conduction_band_bottom_percent": {"Cu 3d": 63, "O 2p": 26, "C 2p": 3, "H 1s": 1, "the rest": 7}, "shares_of_the_highest_filled_state_percent": {"O 2p": 58, "Cu 3d": 36, "C 2p": 3, "the rest": 3}, "shares_of_the_lowest_empty_state_percent": {"Cu 3d": 68, "O 2p": 22, "C 2p": 2, "H 1s": 1, "the rest": 8}, "other_spins_edge_below_the_valence_band_top_eV": 0.08, "other_spins_edge_above_the_conduction_band_bottom_eV": 0.99, "top_and_bottom_have_opposite_spins": true}, "ground_state": {"method": "r²SCAN+rVV10", "program": "our DFT code", "energy_above_hull_meV_per_atom": 160, "magnetic_order": "ferromagnetic", "kind_of_order_is_decided_in_this_method": false}, "notes_on_the_results": {"notes": ["What a shell has below the lowest energy that is counted, as in the 2s bands of N, O and F, is left out, so its count can be short. That limit may run through a band here, so the marks and centres of C 2p may depend on it.", "The remaining notes are on the crystal's structure and ground state.", "The magnetic order is undecided, since the lowest states are too close to rank with confidence."]}, "run_times": {"this_property": ["Our DFT code, r²SCAN+rVV10 single point with density of states (54 atoms, 63 k-points, 384-point k-mesh for the density of states, spin-polarised): 5.5 min on 16 vCPUs (AMD EPYC)."]}}